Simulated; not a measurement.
{"formula": "Hf2TiPd4As4", "space_group": "Pm", "property": "plasma frequency and Fermi velocity", "method": {"name": "r²SCAN", "program": "The DFT code and BoltzTraP2 26.3.1", "known_error": "In our tests on 28 metals, its plasma frequencies missed the measured ones by 13% in the median and were mostly too high, most of all in the magnets Fe and FeSn, at 1.7 and 2.6 times the measured."}, "notes": ["BoltzTraP2 interpolated the bands from 774 irreducible k-points. The sums over the Fermi surface are at 300 K, without spin–orbit coupling. The plasma frequency is Drude's, unscreened. All electrons are taken to have one mean free path λ, which isn't calculated. Correlations that make electrons heavier are left out."], "caution": "Some of these results are doubtful; see the notes after them.", "structure": {"cell": {"a": 6.509, "b": 3.878, "c": 7.65, "beta": 90.38}, "sites": [["Hf", "1a", 0, 0, 0], ["Hf", "1b", 0.4255, 0.5, 0.4941], ["Ti", "1a", 0.5084, 0, 0.8703], ["Pd", "1a", 0.1109, 0, 0.6231], ["Pd", "1a", 0.5959, 0, 0.246], ["Pd", "1b", 0.3237, 0.5, 0.1246], ["Pd", "1b", 0.8164, 0.5, 0.743], ["As", "1a", 0.182, 0, 0.3075], ["As", "1a", 0.7047, 0, 0.5629], ["As", "1b", 0.2293, 0.5, 0.811], ["As", "1b", 0.7224, 0.5, 0.0603]], "relaxed_in": "r²SCAN", "starting_structure": "a calculated one from the Open Quantum Materials Database"}, "values": {"plasma_frequency_eV": 1.03, "rms_fermi_velocity_1e5_m_per_s": 2.44, "resistivity_times_mean_free_path_1e-16_ohm_m2": 124, "lowest_plasma_frequency_eV": 0.8, "highest_plasma_frequency_eV": 1.21, "resistivity_times_mean_free_path_along_best_axis_1e-16_ohm_m2": 99.4, "resistivity_times_mean_free_path_along_worst_axis_1e-16_ohm_m2": 219}, "ground_state": {"method": "r²SCAN", "program": "dft", "energy_above_hull_meV_per_atom": 14, "magnetic_order": "none"}, "notes_on_the_results": {"notes": ["The plasma frequency is 1.21 eV at 21° from [101], 1.05 along b and 0.80 at 12° from [10−1], with a root mean square of 1.03. On their own k-mesh, these sums have 0.12 states per eV and atom at the Fermi level.", "The resistivity times λ is 99.4 × 10⁻¹⁶ Ω m² at 20° from [101], 105 along b and 219 at 11° from [10−1], with a harmonic mean of 124.", "In this method it has few carriers, whose number rests on a slight overlap of the bands, so these figures are only rough."]}, "run_times": {"this_property": ["r²SCAN single point with band energies, 5 runs (11 atoms, 240 k-points): from 20 s (bands at 105 k-points) to 57 s (bands at 774 k-points) on 16 vCPUs (AMD EPYC), summing to 3.3 min.", "BoltzTraP2, band interpolation and Boltzmann transport, 3 runs (11 atoms, 4 bands): from 3 s (105 irreducible k-points) to 4 s (774 irreducible k-points) on 4 vCPUs (AMD EPYC), summing to 10 s.", "Together these used 54 vCPU-minutes."]}}